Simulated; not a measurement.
{"formula": "WMoO6", "space_group": "Amm2", "property": "point defect", "of": {"defect": "Ta on Mo's site"}, "method": {"name": "HSE06 supercell at one k-point, with the atoms held where r²SCAN left them after a search in PBEsol, and corrected for its size", "program": "VASP 6.6.1, with our DFT code for the band gap and the permittivities, and pydefect 0.10.1 for the correction", "known_error": "Only two deep acceptors' levels were checked, which were 0.06 and 0.13 eV deeper than measured."}, "notes": ["Charges from +3 to −1 were calculated, in a supercell of 64 atoms whose images lie 10.7 Å apart. There, at one mean-value k-point, away from Γ, VASP relaxed 16 defect structures with PBEsol, and then, with r²SCAN, the best at each charge that the defect held. A relaxation stops, often at its first step in the second functional, once it is predicted to gain under 4 meV more in the first or 8 meV in the second, and that gain is counted. One that runs out of steps may have up to 50 meV left. The size correction (after Kumagai and Oba) uses a static permittivity of 9 to 176 by axis.", "The remaining notes are on the crystal's structure and ground state.", "The gap in r²SCAN is typically 20 to 30% too narrow, by our tests."], "caution": "Some of these results are doubtful; see the notes after them.", "values": {"stable_charges": null, "transition_levels": null}, "structure": {"cell": {"a": 7.364, "b": 5.512, "c": 5.559}, "sites": [["W", "2a", 0, 0, 0], ["Mo", "2b", 0.5, 0, 0.1482], ["O", "4c", 0.2509, 0, 0.0693], ["O", "4d", 0, 0.2455, 0.7965], ["O", "4e", 0.5, 0.2443, 0.3425]], "relaxed_in": "r²SCAN", "starting_structure": "a calculated one from the Materials Project"}, "ground_state": {"method": "r²SCAN", "program": "our DFT code", "energy_above_hull_meV_per_atom": 7, "magnetic_order": "none"}, "notes_on_the_results": {"notes": ["VASP then ran HSE06 on six of the defect's structures and on the perfect cell, with the atoms held. Those are the states that were stable in r²SCAN or might become so, and the hybrid hasn't tested any other charge. The valence-band top is the perfect cell's highest level, moved by r²SCAN's step from its k-point to the true top, and the gap of 2.7 eV is HSE06's by our DFT code. These values leave out spin–orbit coupling, which narrows the ground state's gap by 0.07 eV.", "Its levels in HSE06 aren't settled, since not every run finished soundly.", "Counting from the valence-band top, the study from r²SCAN's energies, in the same gap, has (+2/−1) at 1.03 eV. Not all of that study's levels are settled.", "These further numbers aren't settled. By HSE06's own states, at +2, +1, 0 and −1, the metastable (0/−1) lies 0.66 eV above the valence-band top, and (+2/−1) lies 1.09 eV above the valence-band top.", "Another form of this crystal is 4 meV per atom lower, so this one may be unstable to a distortion that this supercell can't hold."]}, "run_times": {"this_property": ["Our DFT code, r²SCAN single point (8 atoms, 72 k-points): 5 s on 4 vCPUs (AMD EPYC).", "Our DFT code, HSE06 single point with band energies (8 atoms, 72 k-points, bands at 2 k-points): 24 s on 16 vCPUs (AMD EPYC).", "Our DFT code, r²SCAN single point with band energies (8 atoms, 200 k-points, bands at 4 k-points): 11 s on 4 vCPUs (AMD EPYC).", "Our DFT code, r²SCAN DFPT Γ-point phonons, permittivity and Born charges with their ground state (8 atoms, 128 k-points, further k-points of its own for the field's response): 18 s on 16 vCPUs (AMD EPYC).", "Our DFT code, r²SCAN DFPT Γ-point phonons with their ground state (8 atoms, 512 k-points): 22 s on 16 vCPUs (AMD EPYC).", "pydefect, finite-size charge corrections, 28 runs: 2 to 5 s each on 4 vCPUs (AMD EPYC), summing to 94 s.", "Its runs, timed or not, include those on the perfect crystal, and the semilocal search for the defect's structures."]}}